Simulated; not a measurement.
{"formula": "ZrTiTe4", "space_group": "P2/m", "property": "one free layer's structure and bands, and the energy to peel it off the crystal", "method": {"name": "r²SCAN+rVV10", "program": "dft", "known_error": "In our tests its exfoliation energies lay within the wide scatter of measurements for three crystals and 35% under the one measurement for a fourth, and of gapless layers only graphene has been compared, whose work function it put 0.3 eV too low."}, "notes": ["The layer's values leave out spin–orbit coupling.", "The shortest contact between the crystal's layers is Te–Te.", "The layer was relaxed with about 14 Å of vacuum between its images, keeping its symmetry, and wasn't tested for distortions or unstable vibrations. Its cell is converged to about 0.3% by its stress, with any steps made between relaxations in fixed cells.", "The space group and the ground state are the bulk crystal's, as are the sizes of the errors in the later notes, though their warnings about the method hold for the layer too."], "structure": {"free_layer": {"layer_group_in_its_standard_setting": "p2/m11", "cell": {"a": 3.884, "b": 6.725, "gamma": 90.0}, "columns": ["element", "x", "y", "height_Å"], "atoms": [["Zr", 0.0, 0.0, 0.0], ["Ti", 0.5, 0.5, 0.0], ["Te", 0.5, 0.1772, -1.771], ["Te", 0.0, 0.6558, -1.712], ["Te", 0.0, 0.3442, 1.712], ["Te", 0.5, 0.8228, 1.771]], "relaxed_in": "r²SCAN+rVV10"}, "bulk_crystal": {"cell": {"a": 6.744, "b": 3.889, "c": 6.658, "beta": 90.04}, "sites": [["Zr", "1a", 0, 0, 0], ["Ti", "1e", 0.5, 0.5, 0], ["Te", "2m", 0.344, 0, 0.2556], ["Te", "2n", 0.1768, 0.5, 0.735]], "relaxed_in": "r²SCAN+rVV10", "starting_structure": "a calculated one from the Materials Project"}}, "values": {"exfoliation_energy_meV_per_Å2": 21.9, "exfoliation_energy_meV_per_atom": 96, "layer_band_gap_eV": 0.0, "layer_states_at_fermi_level_per_eV_per_atom": 0.35, "layer_work_function_eV": 4.98, "layer_magnetic_order": "none", "layer_thickness_between_outermost_nuclei_Å": 3.54, "layer_strain_when_freed_percent": {"least": -0.3, "greatest": -0.1}, "layer_spacing_in_the_crystal_Å": 6.66, "shortest_contact_between_layers_Å": 3.87}, "ground_state": {"method": "r²SCAN+rVV10", "program": "dft", "energy_above_hull_meV_per_atom": 15, "magnetic_order": "none"}, "run_times": {"this_property": ["r²SCAN+rVV10 single point, 11 runs (6 atoms): from 13 s to 62 s (both of those: 1,260 k-points) on 16 vCPUs, summing to 5.5 min.", "r²SCAN+rVV10 single point, 2 runs (6 atoms, 126 k-points, cell with vacuum): 23 to 41 s each on 4 vCPUs.", "r²SCAN+rVV10 relaxation in a fixed cell, 4 runs (6 atoms, 126 k-points, cell with vacuum, 3 steps): 35 to 39 s each on 16 vCPUs, summing to 2.5 min.", "r²SCAN+rVV10 single point with band energies (6 atoms, 126 k-points, bands at 150 k-points, cell with vacuum): 21 s on 16 vCPUs (AMD EPYC).", "Together these used 2.3 vCPU-hours."]}}